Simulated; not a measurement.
{"formula": "Zr8NiCu3", "space_group": "P4/mmm", "property": "electric field gradients and quadrupole couplings", "method": {"name": "r²SCAN", "program": "our DFT code", "known_error": "In our tests on 74 crystals, 83 quadrupole couplings of various elements lay typically 10% from the measured ones, and within 25% four times in five, though small ones can be far off."}, "notes": ["The gradients are for atoms at rest. Vzz is the tensor's principal value of largest size. A coupling is the size of eQVzz/h, for the isotope's tabulated quadrupole moment Q (Stone, IAEA, INDC(NDS)-0833, 2021). A site's number counts its element's sites in the structure's order.", "The gradient at Ni is less sure than the known error says. In our repeats of gradients over 0.3 × 10²¹ V/m² that passed our other checks, our DFT code's and VASP's sizes differed by over a quarter at 17 of 48 sites of Ni and 12 of 44 of Ir, against 4% of all others."], "caution": "Some of these results are doubtful; see the notes after them.", "values": {"sites": {"Zr1": {"Vzz_1e21_V_per_m2": 1.46, "asymmetry": 0.0, "isotope": "91Zr", "quadrupole_coupling_size_MHz": 6.21, "highest_NQR_line_MHz": 1.86}, "Zr2": {"Vzz_1e21_V_per_m2": -1.23, "asymmetry": 0.0, "isotope": "91Zr", "quadrupole_coupling_size_MHz": 5.22, "highest_NQR_line_MHz": 1.57}, "Zr3": {"Vzz_1e21_V_per_m2": 1.23, "asymmetry": 0.0, "isotope": "91Zr", "quadrupole_coupling_size_MHz": 5.25, "highest_NQR_line_MHz": 1.58}, "Zr4": {"Vzz_1e21_V_per_m2": -0.63, "asymmetry": 0.0, "isotope": "91Zr", "quadrupole_coupling_size_MHz": 2.69, "highest_NQR_line_MHz": 0.808}, "Ni": {"Vzz_1e21_V_per_m2": -2.75, "asymmetry": 0.0, "isotope": "61Ni", "quadrupole_coupling_size_MHz": 10.8, "highest_NQR_line_MHz": 5.38}, "Cu1": {"Vzz_1e21_V_per_m2": -3.32, "asymmetry": 0.0, "Vzz_axis": "along c", "isotope": "63Cu", "quadrupole_coupling_size_MHz": 17.7, "highest_NQR_line_MHz": 8.83}, "Cu2": {"Vzz_1e21_V_per_m2": -3.67, "asymmetry": 0.0, "Vzz_axis": "along c", "isotope": "63Cu", "quadrupole_coupling_size_MHz": 19.5, "highest_NQR_line_MHz": 9.77}}}, "structure": {"cell": {"a": 3.218, "c": 22.134}, "sites": [["Zr", "2g", 0, 0, 0.1691], ["Zr", "2g", 0, 0, 0.3252], ["Zr", "2h", 0.5, 0.5, 0.0728], ["Zr", "2h", 0.5, 0.5, 0.4222], ["Ni", "1a", 0, 0, 0], ["Cu", "1b", 0, 0, 0.5], ["Cu", "2h", 0.5, 0.5, 0.2467]], "relaxed_in": "r²SCAN", "starting_structure": "a guess, made by putting other elements into another crystal's structure, and relaxing or resizing it with learned potentials"}, "ground_state": {"method": "r²SCAN", "program": "our DFT code", "energy_above_hull_meV_per_atom": 15, "magnetic_order": "none"}, "notes_on_the_results": {"notes": ["By Löwdin's projections, Cu1's d orbitals hold 9.67 electrons, and dxy + dx²−y² − (dxz + dyz)/2 − dz² is −0.02, with z along the axis of Vzz; Cu2's d orbitals hold 9.68 electrons, and dxy + dx²−y² − (dxz + dyz)/2 − dz² is −0.02, with z along the axis of Vzz. These counts move charge from anions to cations, so they compare only between sites with like neighbours, and to about 0.03 electron. A positive imbalance makes Vzz more positive, but uneven p orbitals, which aren't counted, often outweigh it.", "At Zr1, Zr2, Zr3, Zr4 and Ni, a coarser mesh of k-points may change the gradient by up to a quarter, or by 0.04 × 10²¹ V/m² where it is small."]}, "run_times": {"this_property": ["Our DFT code, r²SCAN single point with electric field gradients (12 atoms, 784 k-points): 19 s on 16 vCPUs (AMD EPYC).", "Our DFT code, r²SCAN single point with electric field gradients (12 atoms, 484 k-points): 38 s on 4 vCPUs (AMD EPYC).", "Our DFT code, r²SCAN single point (12 atoms, 484 k-points): 48 s on 4 vCPUs (AMD EPYC).", "Together these used 11 vCPU-minutes."]}}